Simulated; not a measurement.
{"formula": "CaMgSiO4", "space_group": "Pnma", "property": "vacancy", "of": {"defect": "Ca vacancy", "ends_as": "Mg on Ca's site beside a vacancy of Mg", "charge": 0}, "method": {"name": "r²SCAN supercell, relaxed in a fixed cell", "program": "dft", "known_error": "In 25 pure metals the vacancy's energy was 0.3 eV from the measured one on average and up to 1.1 eV off, and five vacancies other than O's in compounds with a gap were 0.2 to 1.1 eV too low; no alloy or metallic compound was checked, and of magnetic compounds only two oxides, whose O vacancies were 0.3 and 0.9 eV too high."}, "notes": ["It is in a supercell of 112 atoms that repeats every 11.5 Å.", "In the compound the chemical potential of Ca is at most its element's, and wherever it is lower, the vacancy costs less by as much.", "Only the neutral defect was calculated, though in a crystal with a gap a charged one may cost less.", "The remaining notes are on the crystal's structure and ground state.", "The gap in r²SCAN is typically 20 to 30% too narrow, by our tests."], "caution": "Some of these results are doubtful; see the notes after them.", "values": {"formation_energy_with_its_atom_put_in_its_element_eV": 11.02, "the_same_with_no_atom_moved_eV": 12.06, "element_as": "fcc Ca (space group Fm-3m)", "change_of_net_moment_muB": null}, "structure": {"cell": {"a": 11.091, "b": 6.366, "c": 4.815}, "sites": [["Ca", "4c", 0.2236, 0.25, 0.4777], ["Mg", "4a", 0, 0, 0], ["Si", "4c", 0.4194, 0.25, 0.911], ["O", "4c", 0.0518, 0.25, 0.7476], ["O", "4c", 0.4232, 0.25, 0.2469], ["O", "8d", 0.1469, 0.5448, 0.2723]], "relaxed_in": "r²SCAN", "starting_structure": "a measured one from the Crystallography Open Database"}, "ground_state": {"method": "r²SCAN", "program": "dft", "energy_above_hull_meV_per_atom": 0, "magnetic_order": "none"}, "notes_on_the_results": {"notes": ["Relaxing moves the nearest atoms: 6 O by 0.06 to 0.33 Å inwards. One Mg atom moves into the empty site and leaves its own, so the defect is an antisite beside a vacancy of Mg. The distances that shorten by 0.4 Å or more, to under 3.6 Å, are 1 Mg–O from 4.08 to 2.14 Å, 2 Mg–O from 5.35 to 2.16 Å, 1 Mg–O from 3.57 to 2.39 Å, 1 Mg–Si from 6.65 to 3.32 Å, 1 Mg–Si from 4.93 to 3.47 Å, 1 Mg–Si from 6.68 to 3.49 Å and 3 more, which may include new bonds.", "Some of its spins oppose each other, with up to 0.4 μB on one atom. A state with another net moment lies within 0.01 eV of this one, so its moment is unsure. The crystal's gap in r²SCAN is 5.46 eV, and the vacancy leaves 2.0 empty states in it, about 0.4 eV above the valence band. Its filled levels lie up to about 0.2 eV above the valence band.", "Many real oxides, nitrides and halides trap a hole on one or two anions beside a cation's vacancy, and a functional without exact exchange tends to spread it. So such a vacancy's empty levels may lie much deeper in the gap, and nothing here shows that it is a shallow acceptor.", "A learned potential (PET-OMat) gave DFT its first guess, and found no other low minimum by pushing the atoms around this vacancy. Four further starting structures for DFT had a new bond between two of the vacancy's anions. Those gave no clearly lower form. The potential also relaxed nearby atoms of other elements into the empty site. Only its lowest result was a further starting structure for DFT, with one Mg moved in from 3.5 Å away. That led to the lowest form. No run began with a new bond between the anions around the site that the Mg left, which might lower the form with the moved Mg. A form with the site still empty could persist behind a barrier, which wasn't calculated. Such a search can miss a still lower form. Also relaxed: the same site from its first guess, 0.69 eV higher (its largest move is O's 0.25 Å); the same site from a starting structure with bonded anions, 0.90 eV higher (its largest move is O's 0.88 Å, its shortest new contact is O–O at 1.49 Å and its highest filled level lies about 0.7 eV above the valence band); the same site from a starting structure with bonded anions, 2.07 eV higher (its largest move is O's 1.15 Å, its shortest new contact is O–O at 1.53 Å and its highest filled level lies about 0.6 eV above the valence band); the same site from a starting structure with bonded anions, 2.29 eV higher. Part of that comparison is only on the relaxation's coarser k-points.", "The remaining notes are on the crystal's structure and ground state.", "Learned potentials relaxed some other structures of this formula and put them higher, and DFT didn't calculate them, so one may still be lower."]}, "run_times": {"this_property": ["The learned potential PET-OMat, relaxations of a supercell with a vacancy (111 atoms, 1 defect position): 2.1 min on 16 vCPUs (AMD EPYC).", "r²SCAN relaxation in a fixed cell, 7 runs (111 atoms, 4 k-points): from 51 s (6 steps) to 2.3 min (9 steps) on 16 vCPUs (Intel Xeon), summing to 11 min.", "r²SCAN single point, 16 runs (111 atoms, spin-polarised): from 47 s (4 k-points) to 3.4 min (16 k-points) on 16 vCPUs (Intel Xeon), summing to 20 min.", "r²SCAN single point, 2 runs (28 atoms): 19 s (16 k-points) and 21 s (64 k-points) on 4 vCPUs (Intel Xeon 6975P-C).", "r²SCAN relaxation in a fixed cell, 2 runs (4 k-points, 6 steps): 83 s (112 atoms) and 2.9 min (111 atoms) on 4 vCPUs (Intel Xeon).", "r²SCAN relaxation in a fixed cell (111 atoms, 4 k-points, spin-polarised, 7 steps): 2.3 min on 16 vCPUs (Intel Xeon).", "r²SCAN single point, 8 runs (111 atoms, 4 k-points, spin-polarised): 2.4 to 26 min each on 4 vCPUs (Intel Xeon), summing to 59 min.", "r²SCAN single point (111 atoms, 16 k-points, spin-polarised): 3.0 min on 16 vCPUs (Intel Xeon).", "Together these used 14 vCPU-hours.", "Its runs, timed or not, include those on the perfect crystal, but not any shared ones behind its element's energy.", "Besides those, the learned potential PET-OMat, relaxations with an atom of another element moved into the empty site: 15 min on 16 vCPUs (Intel Xeon), for 64 vacancies at once."]}}